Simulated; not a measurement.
{"formula": "ErPS", "space_group": "Pnma", "property": "effective masses", "method": {"name": "r²SCAN without spin–orbit coupling or phonons, as the bare bands' conductivity masses, averaged over each edge's carriers at 300 K", "program": "Our DFT code and BoltzTraP2 26.3.1"}, "notes": ["A carrier's mass is the harmonic mean over directions.", "The distance to the next band is the least at one k-point, among the states within 0.1 eV of the edge.", "Real 4f levels, which are left out, can lie within the gap, and then take the place of a band edge.", "Spin–orbit coupling splits a degenerate valence top, and can make the holes' density-of-states mass lighter.", "Coordinates of k are in the reciprocal axes of the conventional cell.", "The remaining notes are on the crystal's structure and ground state.", "Er is calculated as trivalent, with its 4f electrons held in the core, so their moment and levels are left out. Its PAW file is pslibrary's, regenerated with an added f projector that was set by agreement with VASP."], "caution": "Some of these results are doubtful; see the notes after them.", "values": {"electron_mass_mₑ": 0.28, "electron_masses_by_direction_mₑ": {"along a": 0.12, "along b": 0.47, "along c": 22}, "electron_density_of_states_mass_mₑ": 0.92, "effective_density_of_conduction_states_at_300_K_per_cm3": 2.2e+19, "conduction_bottom_at": "zone-boundary point k = (0.5, 0, 0)", "distance_to_the_next_conduction_band_eV": 0.0, "hole_mass_mₑ": 0.43, "hole_masses_by_direction_mₑ": {"along a": 0.23, "along b": 0.41, "along c": 5.9}, "hole_density_of_states_mass_mₑ": 1.2, "effective_density_of_valence_states_at_300_K_per_cm3": 3.1e+19, "valence_top_at": "zone-boundary point k = (0.5, 0, 0.5)", "distance_to_the_next_valence_band_eV": 0.0}, "structure": {"cell": {"a": 5.305, "b": 5.275, "c": 16.562}, "sites": [["Er", "4c", 0.0124, 0.25, 0.1464], ["Er", "4c", 0.4853, 0.25, 0.8618], ["P", "8d", 0.208, 0.5364, 0.9974], ["S", "4c", 0.009, 0.25, 0.3156], ["S", "4c", 0.4867, 0.25, 0.6889]], "relaxed_in": "r²SCAN", "starting_structure": "a calculated one from the Materials Project"}, "ground_state": {"method": "r²SCAN", "program": "our DFT code", "energy_above_hull_meV_per_atom": 0, "magnetic_order_without_4f_moments": "none"}, "notes_on_the_results": {"notes": ["Two bands meet at the conduction bottom.", "Two bands meet at the valence top.", "The gap of these bands, 0.33 eV, is well under HSE06's, 0.68, so a light band's mass is probably too light.", "The remaining notes are on the crystal's structure and ground state.", "Learned potentials relaxed some other structures of this formula and put them higher, and DFT didn't calculate them, so one may still be lower.", "In r²SCAN, a gap as narrow as this crystal's is often half the real one, or less."], "on_the_method": {"known_error": "These bands' gap is far from HSE06's, which our tests don't cover, and a light band's mass can then be off by a factor of two or more."}}, "run_times": {"this_property": ["Our DFT code, r²SCAN single point with band energies, 6 runs (24 atoms, 50 k-points): from 11 s (bands at 33 k-points) to 62 s (bands at 320 k-points) on 16 vCPUs (AMD EPYC), summing to 3.7 min.", "BoltzTraP2, band interpolation and Boltzmann transport (24 atoms, 6 bands, 684 irreducible k-points): 11 s on 4 vCPUs (AMD EPYC).", "Together these used 60 vCPU-minutes."]}}